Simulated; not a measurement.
{"formula": "Ba2Sb2O2Se3", "space_group": "C2/m", "property": "Seebeck coefficient against doping and temperature", "of": {"carriers": "electrons"}, "method": {"name": "Boltzmann equation at a constant relaxation time, on r²SCAN's bands with spin–orbit coupling and without rVV10", "program": "The DFT code and BoltzTraP2 26.3.1", "known_error": "In our only tests with gaps over 1 eV in r²SCAN, on three oxides and TiCoSb, whose gaps reach 2.2 eV, it fell short of all 14 measured coefficients, typically by a third. Our checks add no k-points between the lines that a note describes, so a value can occasionally be off by several times what they show, above all where many bands cross near an edge, as in a supercell."}, "notes": ["Each mass is that of one parabolic band with as many electrons and the same conductivity or Seebeck coefficient. Those are of the electrons alone, and count the undoped crystal's own among them.", "While one sign of carrier conducts, the coefficient depends on how the relaxation time changes with energy, and not on its length. The second set of values has scattering in proportion to the density of states, which in doped crystals missed measurements by more, nearly always falling short, and sometimes had the wrong sign.", "The highest power factor is sought among the dopings of 10¹⁷ to 10²¹ per cm³ that give the coefficient the carriers' own sign, and leave the Fermi level within 0.5 eV of the gap.", "Doping only moves the Fermi level in the static crystal's bands, which is crude at 10²¹ per cm³. Phonon drag and polarons are left out, and whether the crystal can be so doped or so heated isn't calculated.", "The remaining notes are on the crystal's structure and ground state.", "Without spin–orbit coupling, a narrow gap in r²SCAN+rVV10 of a compound of Sb, Te, Hg or Tl can be too wide as well as too narrow."], "caution": "Some of these results are doubtful; see the notes after them.", "values": {"net_doping_per_cm3": [1e+18, 1e+19, 1e+20, 1e+21], "seebeck_coefficient_microvolt_per_K": {"300 K": [-568, -370, -173, -11], "600 K": [-621, -423, -224, -27], "900 K": [-618, -449, -250, -52]}, "seebeck_coefficient_with_scattering_by_density_of_states_microvolt_per_K": {"300 K": [-561, -363, -169, -20], "600 K": [-620, -421, -223, -26], "900 K": [-604, -448, -249, -38]}, "seebeck_coefficient_by_axis_microvolt_per_K": {"best conducting": {"300 K": [-569, -371, -175, -12], "600 K": [-624, -425, -226, -27], "900 K": [-637, -451, -252, -48]}, "second": {"300 K": [-547, -348, -150, 56], "600 K": [-586, -387, -185, -31], "900 K": [-332, -422, -228, -178]}, "third": {"300 K": [-572, -373, -166, 58], "600 K": [-594, -395, -191, 30], "900 K": [-443, -411, -210, -40]}}, "conductivity_over_relaxation_time_1e18_per_ohm_m_s": {"300 K": [0.063, 0.63, 6.2, 43], "600 K": [0.058, 0.58, 5.6, 40], "900 K": [0.054, 0.52, 5.1, 37]}, "conductivity_over_relaxation_time_by_axis_1e18_per_ohm_m_s": {"best conducting": {"300 K": [0.17, 1.7, 17, 130], "600 K": [0.16, 1.6, 16, 120], "900 K": [0.15, 1.5, 14, 110]}, "second": {"300 K": [0.012, 0.12, 1.1, 1.8], "600 K": [0.0088, 0.087, 0.81, 2.2], "900 K": [0.0085, 0.068, 0.63, 3.5]}, "third": {"300 K": [0.0032, 0.032, 0.32, 0.57], "600 K": [0.0026, 0.026, 0.25, 0.64], "900 K": [0.0023, 0.02, 0.19, 0.72]}}, "undoped_seebeck_coefficient_microvolt_per_K": {"600 K": -62, "900 K": -17}, "undoped_seebeck_coefficient_with_scattering_by_density_of_states_microvolt_per_K": {"600 K": 338, "900 K": 102}, "undoped_seebeck_coefficient_by_axis_microvolt_per_K": {"best conducting": {"600 K": -577, "900 K": -369}, "second": {"600 K": 920, "900 K": 694}, "third": {"600 K": 768, "900 K": 587}}, "undoped_conductivity_over_relaxation_time_1e18_per_ohm_m_s": {"600 K": 0.00022, "900 K": 0.014}, "undoped_conductivity_over_relaxation_time_by_axis_1e18_per_ohm_m_s": {"best conducting": {"600 K": 0.00043, "900 K": 0.028}, "second": {"600 K": 0.00019, "900 K": 0.012}, "third": {"600 K": 3.5e-05, "900 K": 0.0021}}, "undoped_carriers_of_each_sign_per_cm3": {"600 K": 2000000000000000.0, "900 K": 1.4e+17}, "fermi_level_above_the_conduction_band_bottom_eV": {"300 K": [-0.12, -0.06, 0.02, 0.24], "600 K": [-0.27, -0.15, -0.02, 0.24], "900 K": [-0.44, -0.26, -0.08, 0.23]}, "conductivity_mass_in_electron_masses": {"300 K": [0.45, 0.45, 0.46, 0.65], "600 K": [0.49, 0.49, 0.5, 0.71], "900 K": [0.54, 0.54, 0.55, 0.77]}, "seebeck_mass_in_electron_masses": {"300 K": [1.8, 1.8, 1.6, 0.36], "600 K": [1.3, 1.3, 1.3, 0.44], "900 K": [1.1, 1.1, 1.1, 0.58]}, "highest_power_factor_over_relaxation_time_1e10_W_per_m_K2_s": {"300 K": 18, "600 K": 30, "900 K": 36}, "doping_at_that_power_factor_per_cm3": {"300 K": 1e+20, "600 K": 2e+20, "900 K": 2e+20}, "seebeck_coefficient_at_that_power_factor_microvolt_per_K": {"300 K": -173, "600 K": -181, "900 K": -186}, "gap_of_these_bands_eV": 1.12}, "structure": {"cell": {"a": 13.799, "b": 4.124, "c": 9.844, "beta": 124.41}, "sites": [["Ba", "4i", 0.0937, 0, 0.3903], ["Sb", "4i", 0.3129, 0, 0.8584], ["O", "4i", 0.3152, 0, 0.662], ["Se", "2a", 0, 0, 0], ["Se", "4i", 0.3586, 0, 0.2843]], "relaxed_in": "r²SCAN+rVV10", "starting_structure": "a guess, made by putting other elements into another crystal's structure, and relaxing or resizing it with learned potentials"}, "ground_state": {"method": "r²SCAN+rVV10", "program": "dft", "energy_above_hull_meV_per_atom": 0, "magnetic_order": "none"}, "notes_on_the_results": {"notes": ["The undoped crystal's own electrons and holes change the coefficient by 10 μV/K or more up to 10¹⁸ per cm³ at 900 K, and the second set's often at heavier doping and lower temperature too. Those values hang on the gap, and on giving electrons and holes the same relaxation time. r²SCAN usually makes a gap too narrow. HSE06 gives these bands a gap of 1.39 eV.", "The bands have a gap of 1.12 eV, against a gap of 1.19 eV without spin–orbit coupling.", "Within 0.3 eV of their bottom, the conduction bands have minima at the zone-boundary point k = (1, 0, 0) (one valley). Here k is in the reciprocal axes of the conventional cell. Valleys with a barrier of under 15 meV between them count as one. Where two bands cross, the interpolation can make the crossing look like a valley.", "The sums count the calculated bands' states within 1.2 eV of the band edges, with BoltzTraP2's limit on the Fermi function's argument (fd._FD_XMAX) set to 60. For the second set, our script finds the mean squared velocity at each energy in bins of 0.005 meV, on up to eight randomly shifted k-meshes.", "BoltzTraP2 interpolated the bands from 1,099 k-points that symmetry leaves distinct, and misses further points near the edges by about 1 meV. The crystal's lattice planes lie up to 8.1 Å apart, so each k-point near a band edge was put on a line of 12 across the zone, at right angles to those planes. As a check, the sums were repeated with lines of half as many, and with a Fourier series that is smoother from one line to the next, each time with other random shifts. That changes the given tables of Seebeck coefficients and conductivities by 3% or less, with a coefficient's size taken as at least 86 μV/K and at most 500.", "The undoped values hang on the gap, and the coefficient above all on the assumption that electrons and holes have the same relaxation time. At 600 and 900 K the two sets disagree even in its sign, so the bands alone don't settle it. At 600 K they hold only for a perfect crystal, since a real one's defects can outnumber so few carriers. At 300 K so few carriers cross the gap that they aren't given.", "The values without an axis are for grains of all orientations side by side. In so low a symmetry the axes are the conductivity's principal ones, which are found anew at each doping and temperature. It can conduct under 5% as well along the second and along the third as it does at best, so the coefficient there is of little use, and a few carriers of the other sign can set it."]}, "run_times": {"this_property": ["r²SCAN single point, 2 runs (9 atoms): 7 s (48 k-points) and 16 s (180 k-points) on 4 vCPUs (AMD EPYC).", "r²SCAN single point with band energies, 2 runs (9 atoms, 48 k-points): 10 s (bands at 15 k-points) and 19 s (bands at 89 k-points) on 4 vCPUs (AMD EPYC).", "r²SCAN+SOC single point with band energies, 3 runs (9 atoms, 48 k-points): from 15 s (bands at 55 k-points) to 52 s (bands at 253 k-points) on 16 vCPUs (AMD EPYC), summing to 1.8 min.", "r²SCAN+SOC single point with band energies, 3 runs (9 atoms, 48 k-points, bands at 215 k-points): 82 s to 3.9 min each on 16 vCPUs (Intel Xeon), summing to 6.7 min.", "BoltzTraP2, band interpolation and Boltzmann transport, 3 runs (9 atoms, 5 bands): from 13 s (1,099 irreducible k-points) to 15 s (838 irreducible k-points) on 4 vCPUs (AMD EPYC), summing to 43 s.", "BoltzTraP2, band interpolation and search for valleys (9 atoms, 5 bands, 460 irreducible k-points): 5 s on 4 vCPUs (AMD EPYC).", "Together these used 2.4 vCPU-hours."]}}